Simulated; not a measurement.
{"formula": "FrRbAt2", "space_group": "R-3m", "property": "refractive index and optical absorption", "method": {"name": "r²SCAN with spin–orbit coupling, by independent particles, with the shift that would give HSE06's gap without the coupling, and without excitons, local fields or phonons", "program": "dft", "known_error": "In our tests it missed 15 measured gaps of compounds of Tl, Pb or Bi by 0.4 eV on average, mostly too low, and eight refractive indices were 4% too high."}, "notes": ["Each transition is smeared by 0.1 eV, which limits how well an onset is placed.", "The onsets rest on HSE06's gap, which is too narrow in such halides, and leave out excitons, which lower a real edge and so take back part of that error. In our tests on five, that gap lay from 1.5 eV under the measured edge of absorption to 0.3 above it.", "The remaining notes are on the crystal's structure and ground state.", "Nearly all the compounds of At and Fr from which the hull is built are copies of like elements' compounds, so a missing competing phase is likelier than usual.", "Spin–orbit coupling, left out unless a result names it, is strong in At. In our r²SCAN tests it raised four astatides' formation energies by 0.2 eV per At atom, lowered KAtF₄'s by as much, and narrowed the astatides' gaps by up to 0.9 eV.", "The gap in r²SCAN+rVV10 is typically 20 to 30% too narrow, by our tests.", "With spin–orbit coupling a gap in r²SCAN+rVV10 is usually too narrow, so it needn't be nearer the real one than the gap without."], "values": {"refractive_index_at_long_wavelengths": 1.8, "electronic_permittivity": 3.23, "refractive_index_at_589_nm": 1.88, "refractive_index_at_589_nm_by_polarisation": {"across c": 1.87, "along c": 1.88}, "birefringence_at_long_wavelengths": 0.006, "birefringence_at_589_nm": 0.009, "abbe_number": 12, "onset_of_direct_absorption_at_1_per_μm_eV": 3.02, "onset_above_band_gap_eV": 0.02, "onset_of_direct_absorption_at_10_per_μm_eV": 4.13, "direct_absorption_at_589_nm_per_μm": 0, "efficiency_of_an_ideal_solar_cell_0.5_μm_thick_by_direct_absorption_percent": 4.2}, "structure": {"cell": {"a": 5.437, "c": 26.947}, "sites": [["Fr", "3a", 0, 0, 0], ["Rb", "3b", 0, 0, 0.5], ["At", "6c", 0, 0, 0.2432]], "relaxed_in": "r²SCAN+rVV10", "starting_structure": "a guess, made by putting other elements into another crystal's structure, with its cell estimated from like compounds, by learned potentials and a fit to DFT's volumes"}, "ground_state": {"method": "r²SCAN+rVV10", "program": "dft", "energy_above_hull_meV_per_atom": 32, "magnetic_order": "none"}, "notes_on_the_results": {"notes": ["Every transition is moved up by 0.33 eV, which without the coupling would make the least direct gap 3.83 eV, as in HSE06. The coupling narrows r²SCAN's least direct gap by 0.83 eV, to 2.66 eV, which the shift makes 3.00 eV. It narrows r²SCAN's band gap by 0.83 eV, and the same change turns the 3.83 eV in HSE06 into 3.00 eV.", "The polarisations' onsets lie close together: their spread, from where one reaches 1 per μm to where all do, is 0.02 eV.", "Up to 10 eV, the mean ε₂, smoothed by 0.1 eV, has peaks of 4.2 at 5.6 eV and 3.9 at 7.4 eV.", "Sunlight (AM1.5G) offers 1.9 mA/cm² above the band gap of 3.00 eV, of which a film 500 nm thick on a mirror, with no reflection at its front, absorbs 1.7. With only the radiative loss of a perfect absorber with that gap, a film's efficiency would be 4.2%.", "Without the coupling, by the same functional and shift, absorption would reach 1 per μm at 3.84 eV, which is 0.01 eV above its band gap of 3.83 eV; the index at 589 nm would be 1.84; the Abbe number would be 19.9; a film's efficiency would be 0.2%."]}, "run_times": {"this_property": ["r²SCAN single point, 2 runs (4 atoms): 7 s (49 k-points) and 19 s (196 k-points) on 4 vCPUs (Intel Xeon).", "r²SCAN single point with band energies, 2 runs (4 atoms, 49 k-points): 10 s (bands at 3 k-points) and 23 s (bands at 35 k-points) on 4 vCPUs (Intel Xeon).", "HSE06 single point with band energies (4 atoms, 25 k-points, bands at 3 k-points): 18 s on 16 vCPUs (Intel Xeon).", "r²SCAN+SOC single point with band energies (4 atoms, 49 k-points, with a search for the band edges over many further k-points): 16 s on 16 vCPUs (AMD EPYC).", "r²SCAN+SOC single point with independent-particle optics (4 atoms, 108 k-points, 6,912-point k-mesh for the optics, 76 empty bands): 25 min on 16 vCPUs (Intel Xeon).", "r²SCAN single point with independent-particle optics (4 atoms, 108 k-points, 6,912-point k-mesh for the optics, 38 empty bands): 2.7 min on 16 vCPUs (Intel Xeon).", "r²SCAN single point with independent-particle optics (4 atoms, 108 k-points, 38 empty bands, k·p interpolation between the k-points): 6.8 min on 4 vCPUs (Intel Xeon).", "Together these used 8.1 vCPU-hours."]}}